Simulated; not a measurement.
{"formula": "Zr2RhPt5", "space_group": "Pbam", "property": "orbital make-up of the electronic states", "method": {"name": "r²SCAN, with Löwdin's projections of the states", "program": "our DFT code", "known_error": "In our tests on 61 crystals, our DFT code and VASP agreed within 0.05 eV on a centre and 1 point on a share nine times in ten, but another choice of orbitals often changes a share by 10 to 60% of itself, and typically moves a centre by 0.1 eV, or by 0.3 for an early metal's d and 0.7 for a metal's p."}, "notes": ["Our DFT code projects the states on free atoms' orbitals, made orthogonal by Löwdin's method, and our own script averages over energy, so counts and shares are approximate.", "A shell's centre is the mean energy of the middle 80% of its filled states, over all its element's atoms, and its marks are the means around their 10% and 90% points. Its count includes its share of the bonds, so a formally empty shell has one too.", "Energies are from the Fermi level, and states are counted down to −12 eV, or −17 for Zr 4d. A shell may have gaps between its marks, so its centre is a mean and needn't be a level. Weight in a distant band can pull a mark far out, and the centre too.", "Densities of states are of both spins, and are converged to about 5%, except beside narrow peaks and in dips. Those at the Fermi level are averaged over about 0.1 eV, so beside a steep edge they take in its tail.", "The rest of the states lies in shells that aren't named, such as most elements' outer s, or in no orbital, as between the atoms. Most metals' empty p shells aren't projected on, so their neighbours' counts and shares take in part of that weight.", "These states are calculated without spin–orbit coupling, which would split Pt 5d."], "structure": {"cell": {"a": 5.676, "b": 11.359, "c": 3.982}, "sites": [["Zr", "4g", 0.2416, 0.1219, 0], ["Rh", "2b", 0, 0, 0.5], ["Pt", "2d", 0, 0.5, 0.5], ["Pt", "4g", 0.2477, 0.3752, 0], ["Pt", "4h", 0.0057, 0.7502, 0.5]], "relaxed_in": "r²SCAN", "starting_structure": "a calculated one from the Alexandria database"}, "values": {"filled_shells": {"Zr 4d": {"electrons_per_atom": 2.9, "centre_eV": -3.64, "lower_mark_eV": -6.2, "upper_mark_eV": -1.0}, "Rh 4d": {"electrons_per_atom": 8.3, "centre_eV": -2.53, "lower_mark_eV": -5.1, "upper_mark_eV": -0.7}, "Pt 5d": {"electrons_per_atom": 8.9, "centre_eV": -3.68, "lower_mark_eV": -5.8, "upper_mark_eV": -1.3}}, "states_at_the_fermi_level_per_eV_per_atom": 0.42, "mean_states_per_eV_per_atom_in_ranges_from_the_fermi_level": {"−1.5 to 0 eV": 0.76, "−0.3 to 0 eV": 0.62, "0 to 0.3 eV": 0.3, "0 to 1.5 eV": 0.27}, "shares_at_the_fermi_level_percent": {"Pt 5d": 62, "Rh 4d": 24, "Zr 4d": 6, "the rest": 8}, "states_at_the_fermi_level_per_eV_per_atom_of_its_element": {"Zr 4d": 0.094, "Rh 4d": 0.81, "Pt 5d": 0.41}}, "ground_state": {"method": "r²SCAN", "program": "our DFT code", "energy_above_hull_meV_per_atom": 0, "magnetic_order": "none"}, "notes_on_the_results": {"notes": ["Within 1.5 eV of the Fermi level the density of states, per eV and atom and averaged over about 0.1 eV, is highest (1.43) at the upper end of that range. Within 1.5 eV of the Fermi level it is lowest (0.029) at +0.70 eV."]}, "run_times": {"this_property": ["Our DFT code, r²SCAN single point with density of states (16 atoms, 162 k-points, 1,224-point k-mesh for the density of states): 1.8 min on 16 vCPUs (Intel Xeon)."]}}